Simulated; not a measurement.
{"formula": "KYHg2F8", "space_group": "Pmmm", "property": "band gap", "method": {"name": "HSE06, without phonons or spin–orbit coupling, but for the values that name the coupling", "program": "dft"}, "notes": ["The change that spin–orbit coupling makes to the gap is from HSE06 made self-consistent with it.", "Coordinates of k are in the reciprocal axes of the conventional cell."], "values": {"band_gap_eV": 4.13, "gap_type": "indirect", "valence_top_at": "zone-boundary point k = (0.5, 0, 0.5)", "conduction_bottom_at": "Γ", "least_direct_gap_eV": 4.17, "least_direct_gap_at": "Γ", "band_gap_with_spin_orbit_eV": 4.01, "least_direct_gap_with_spin_orbit_eV": 4.04}, "structure": {"cell": {"a": 3.974, "b": 5.644, "c": 7.902}, "sites": [["K", "1a", 0, 0, 0], ["Y", "1c", 0, 0, 0.5], ["Hg", "2t", 0.5, 0.5, 0.2398], ["F", "2o", 0.5, 0.272, 0], ["F", "2p", 0.5, 0.2242, 0.5], ["F", "4u", 0, 0.2545, 0.2832]], "relaxed_in": "r²SCAN", "starting_structure": "a calculated one from the Alexandria database"}, "ground_state": {"method": "r²SCAN", "program": "dft", "energy_above_hull_meV_per_atom": 44, "band_gap_eV": 2.79, "band_gap_with_spin_orbit_eV": 2.66, "magnetic_order": "none"}, "notes_on_the_results": {"on_the_method": {"known_error": "In our tests on ten ionic halides to which it gave 4 to 6 eV, HSE06 was 1.1 to 2.6 eV narrower than the measured band gap."}}, "run_times": {"this_property": ["HSE06 single point (12 atoms, 64 k-points): 22 s on 16 vCPUs (Intel Xeon).", "HSE06 single point with band energies (12 atoms, 45 k-points, bands at 2 k-points): 12 s on 16 vCPUs (Intel Xeon).", "HSE06+SOC single point with band energies (12 atoms, 45 k-points, bands at 2 k-points): 2.1 min on 16 vCPUs (Intel Xeon).", "Together these used 43 vCPU-minutes."]}}